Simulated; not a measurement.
{"formula": "K2MgB4N4H20", "space_group": "I4_1/a", "property": "infrared spectrum", "method": {"name": "r²SCAN, from the harmonic vibrations at Γ and the Born charges", "program": "dft", "known_error": "In our tests of r²SCAN on 200 measured infrared and Raman lines of 41 crystals, half of the frequencies were within 1.6% and nine in ten within 7%, soft ones worst, but no intensity was compared with a measurement."}, "notes": ["By symmetry, the optical modes are 21Ag + 22Bg + 22Eg, seen in Raman spectra alone; 24Au + 24Eu, seen in infrared spectra alone; and 24Bu, seen in neither.", "Only a few kinds of bond are examined in naming a mode's motion, so it may also stretch others.", "The lines are at their harmonic, transverse frequencies, and a negative one is imaginary. Stability away from Γ wasn't calculated. Intensities are areas, averaged over directions and for a mole of the formula as it's written. A relative one has the largest as 100, and is null where symmetry forbids the line. Brackets give the direction of the field that is absorbed. Only the main shares of the kinetic energy are given.", "Harmonic stretches of bonds to H lie several per cent above the real ones.", "The remaining notes are on the crystal's structure and ground state.", "The gap in r²SCAN is typically 20 to 30% too narrow, by our tests."], "caution": "Some of these results are doubtful; see the notes after them.", "structure": {"origin_choice": 2, "cell": {"a": 9.523, "c": 13.433}, "sites": [["K", "8c", 0, 0, 0], ["Mg", "4b", 0, 0.25, 0.625], ["B", "16f", 0.0217, -0.0092, 0.7545], ["N", "16f", 0.1114, 0.1211, 0.7217], ["H", "16f", -0.0072, 0.0906, 0.316], ["H", "16f", 0.076, 0.4257, 0.1765], ["H", "16f", 0.0717, 0.3872, 0.4669], ["H", "16f", 0.095, 0.4704, 0.7822], ["H", "16f", 0.1596, 0.4557, 0.5564]], "relaxed_in": "r²SCAN", "starting_structure": "a measured one from the Crystallography Open Database"}, "values": {"infrared_active_lines": 48, "strongest_line_cm-1": 2322, "its_intensity_km_per_mol": 2795, "total_intensity_km_per_mol": 11698, "highest_polar_longitudinal_frequency_cm-1": 3499, "lines": [{"frequency_cm-1": -21, "symmetry": "Eu (⊥ c)", "relative_intensity": 4, "raman_active": false, "kinetic_energy": "K 30%, N 27%, B 23%"}, {"frequency_cm-1": 38, "symmetry": "Bu", "relative_intensity": null, "raman_active": false, "kinetic_energy": "K 97%"}, {"frequency_cm-1": 48, "symmetry": "Eu (⊥ c)", "relative_intensity": 0, "raman_active": false, "kinetic_energy": "K 68%, N 16%"}, {"frequency_cm-1": 57, "symmetry": "Au (∥ c)", "relative_intensity": 0, "raman_active": false, "kinetic_energy": "K 93%"}, {"frequency_cm-1": 58, "symmetry": "Bg", "relative_intensity": null, "raman_active": true, "kinetic_energy": "N 51%, Mg 30%"}, {"frequency_cm-1": 58, "symmetry": "Eg", "relative_intensity": null, "raman_active": true, "kinetic_energy": "N 43%, B 27%, H 22%", "motion": "shifts H₅BN groups"}, {"frequency_cm-1": 68, "symmetry": "Ag", "relative_intensity": null, "raman_active": true, "kinetic_energy": "B 46%, N 29%, H 24%", "motion": "shifts H₅BN groups"}, {"frequency_cm-1": 69, "symmetry": "Bu", "relative_intensity": null, "raman_active": false, "kinetic_energy": "N 42%, B 29%, H 26%", "motion": "shifts H₅BN groups"}, {"frequency_cm-1": 71, "symmetry": "Au (∥ c)", "relative_intensity": 0, "raman_active": false, "kinetic_energy": "K 52%, N 17%"}, {"frequency_cm-1": 81, "symmetry": "Eu (⊥ c)", "relative_intensity": 0, "raman_active": false, "kinetic_energy": "K 65%"}, {"frequency_cm-1": 85, "symmetry": "Bu", "relative_intensity": null, "raman_active": false, "kinetic_energy": "K 91%"}, {"frequency_cm-1": 93, "symmetry": "Eg", "relative_intensity": null, "raman_active": true, "kinetic_energy": "N 36%, Mg 25%, H 22%"}, {"frequency_cm-1": 95, "symmetry": "Au (∥ c)", "relative_intensity": 6, "raman_active": false, "kinetic_energy": "B 37%, H 29%, K 25%"}, {"frequency_cm-1": 103, "symmetry": "Bg", "relative_intensity": null, "raman_active": true, "kinetic_energy": "B 42%, N 34%, H 24%", "motion": "shifts H₅BN groups"}, {"frequency_cm-1": 116, "symmetry": "Au (∥ c)", "relative_intensity": 0, "raman_active": false, "kinetic_energy": "K 70%"}, {"frequency_cm-1": 121, "symmetry": "Eu (⊥ c)", "relative_intensity": 1, "raman_active": false, "kinetic_energy": "K 53%, N 21%"}, {"frequency_cm-1": 125, "symmetry": "Eg", "relative_intensity": null, "raman_active": true, "kinetic_energy": "N 42%, H 35%, B 20%", "motion": "turns H₅BN groups"}, {"frequency_cm-1": 126, "symmetry": "Ag", "relative_intensity": null, "raman_active": true, "kinetic_energy": "N 46%, B 30%, H 24%", "motion": "shifts H₅BN groups"}, {"frequency_cm-1": 137, "symmetry": "Bu", "relative_intensity": null, "raman_active": false, "kinetic_energy": "K 49%, H 21%, N 16%"}, {"frequency_cm-1": 144, "symmetry": "Eu (⊥ c)", "relative_intensity": 3, "raman_active": false, "kinetic_energy": "K 26%, N 23%, Mg 18%"}, {"frequency_cm-1": 144, "symmetry": "Bg", "relative_intensity": null, "raman_active": true, "kinetic_energy": "H 47%, B 28%, N 22%", "motion": "turns H₅BN groups"}, {"frequency_cm-1": 150, "symmetry": "Bu", "relative_intensity": null, "raman_active": false, "kinetic_energy": "K 37%, N 24%, H 23%"}, {"frequency_cm-1": 157, "symmetry": "Au (∥ c)", "relative_intensity": 6, "raman_active": false, "kinetic_energy": "N 38%, B 29%, H 21%", "motion": "shifts H₅BN groups"}, {"frequency_cm-1": 159, "symmetry": "Bg", "relative_intensity": null, "raman_active": true, "kinetic_energy": "N 37%, B 27%, H 25%", "motion": "shifts H₅BN groups"}, {"frequency_cm-1": 159, "symmetry": "Eu (⊥ c)", "relative_intensity": 1, "raman_active": false, "kinetic_energy": "H 40%, B 30%, N 19%", "motion": "turns H₅BN groups"}, {"frequency_cm-1": 160, "symmetry": "Bu", "relative_intensity": null, "raman_active": false, "kinetic_energy": "B 42%, H 32%, N 23%", "motion": "shifts H₅BN groups"}, {"frequency_cm-1": 169, "symmetry": "Ag", "relative_intensity": null, "raman_active": true, "kinetic_energy": "H 46%, N 30%, B 24%", "motion": "turns H₅BN groups"}, {"frequency_cm-1": 174, "symmetry": "Au (∥ c)", "relative_intensity": 0, "raman_active": false, "kinetic_energy": "N 46%, H 40%", "motion": "turns H₅BN groups"}, {"frequency_cm-1": 175, "symmetry": "Eg", "relative_intensity": null, "raman_active": true, "kinetic_energy": "B 32%, N 29%, H 26%", "motion": "shifts H₅BN groups"}, {"frequency_cm-1": 198, "symmetry": "Eg", "relative_intensity": null, "raman_active": true, "kinetic_energy": "B 56%, H 38%", "motion": "turns H₅BN groups"}, {"frequency_cm-1": 198, "symmetry": "Bg", "relative_intensity": null, "raman_active": true, "kinetic_energy": "B 48%, H 41%", "motion": "turns H₅BN groups"}, {"frequency_cm-1": 206, "symmetry": "Au (∥ c)", "relative_intensity": 0, "raman_active": false, "kinetic_energy": "B 50%, H 35%"}, {"frequency_cm-1": 207, "symmetry": "Bu", "relative_intensity": null, "raman_active": false, "kinetic_energy": "B 46%, H 30%, K 16%"}, {"frequency_cm-1": 208, "symmetry": "Eu (⊥ c)", "relative_intensity": 10, "raman_active": false, "kinetic_energy": "B 40%, H 32%"}, {"frequency_cm-1": 220, "symmetry": "Ag", "relative_intensity": null, "raman_active": true, "kinetic_energy": "B 57%, H 33%"}, {"frequency_cm-1": 371, "symmetry": "Ag", "relative_intensity": null, "raman_active": true, "kinetic_energy": "N 69%, H 28%"}, {"frequency_cm-1": 374, "symmetry": "Bu", "relative_intensity": null, "raman_active": false, "kinetic_energy": "N 76%, H 20%", "motion": "shifts H₅BN groups"}, {"frequency_cm-1": 401, "symmetry": "Bu", "relative_intensity": null, "raman_active": false, "kinetic_energy": "H 80%, B 17%", "motion": "turns H₅BN groups"}, {"frequency_cm-1": 402, "symmetry": "Eg", "relative_intensity": null, "raman_active": true, "kinetic_energy": "H 81%, B 18%", "motion": "turns H₅BN groups"}, {"frequency_cm-1": 404, "symmetry": "Bg", "relative_intensity": null, "raman_active": true, "kinetic_energy": "H 80%, B 18%", "motion": "turns H₅BN groups"}, {"frequency_cm-1": 405, "symmetry": "Eu (⊥ c)", "relative_intensity": 2, "raman_active": false, "kinetic_energy": "H 75%, B 15%", "motion": "turns H₅BN groups"}, {"frequency_cm-1": 409, "symmetry": "Ag", "relative_intensity": null, "raman_active": true, "kinetic_energy": "H 80%", "motion": "turns H₅BN groups"}, {"frequency_cm-1": 413, "symmetry": "Au (∥ c)", "relative_intensity": 1, "raman_active": false, "kinetic_energy": "H 79%", "motion": "turns H₅BN groups"}, {"frequency_cm-1": 450, "symmetry": "Eg", "relative_intensity": null, "raman_active": true, "kinetic_energy": "N 36%, Mg 34%, H 28%", "motion": "stretches Mg–N"}, {"frequency_cm-1": 455, "symmetry": "Eu (⊥ c)", "relative_intensity": 1, "raman_active": false, "kinetic_energy": "N 34%, Mg 33%, H 31%", "motion": "stretches Mg–N"}, {"frequency_cm-1": 473, "symmetry": "Au (∥ c)", "relative_intensity": 0, "raman_active": false, "kinetic_energy": "N 37%, Mg 35%, H 26%", "motion": "stretches Mg–N"}, {"frequency_cm-1": 476, "symmetry": "Bg", "relative_intensity": null, "raman_active": true, "kinetic_energy": "N 38%, Mg 35%, H 25%", "motion": "stretches Mg–N"}, {"frequency_cm-1": 513, "symmetry": "Eu (⊥ c)", "relative_intensity": 4, "raman_active": false, "kinetic_energy": "H 70%, N 16%", "motion": "bends H₅BN groups"}, {"frequency_cm-1": 523, "symmetry": "Eg", "relative_intensity": null, "raman_active": true, "kinetic_energy": "H 69%, N 16%, Mg 15%", "motion": "bends H₅BN groups"}, {"frequency_cm-1": 532, "symmetry": "Bu", "relative_intensity": null, "raman_active": false, "kinetic_energy": "H 84%, N 16%", "motion": "bends H₅BN groups"}, {"frequency_cm-1": 547, "symmetry": "Ag", "relative_intensity": null, "raman_active": true, "kinetic_energy": "H 85%, N 15%", "motion": "bends H₅BN groups"}, {"frequency_cm-1": 566, "symmetry": "Au (∥ c)", "relative_intensity": 8, "raman_active": false, "kinetic_energy": "H 67%, Mg 17%, N 16%", "motion": "bends H₅BN groups"}, {"frequency_cm-1": 576, "symmetry": "Bg", "relative_intensity": null, "raman_active": true, "kinetic_energy": "H 70%, Mg 15%", "motion": "bends H₅BN groups"}, {"frequency_cm-1": 827, "symmetry": "Eg", "relative_intensity": null, "raman_active": true, "kinetic_energy": "H 86%", "motion": "bends H₅BN groups"}, {"frequency_cm-1": 828, "symmetry": "Bu", "relative_intensity": null, "raman_active": false, "kinetic_energy": "H 82%", "motion": "bends H₅BN groups"}, {"frequency_cm-1": 829, "symmetry": "Eu (⊥ c)", "relative_intensity": 6, "raman_active": false, "kinetic_energy": "H 88%", "motion": "bends H₅BN groups"}, {"frequency_cm-1": 838, "symmetry": "Ag", "relative_intensity": null, "raman_active": true, "kinetic_energy": "H 79%", "motion": "bends H₅BN groups"}, {"frequency_cm-1": 849, "symmetry": "Au (∥ c)", "relative_intensity": 0, "raman_active": false, "kinetic_energy": "H 86%", "motion": "bends H₅BN groups"}, {"frequency_cm-1": 849, "symmetry": "Bg", "relative_intensity": null, "raman_active": true, "kinetic_energy": "H 85%", "motion": "bends H₅BN groups"}, {"frequency_cm-1": 856, "symmetry": "Au (∥ c)", "relative_intensity": 3, "raman_active": false, "kinetic_energy": "H 70%, B 18%", "motion": "bends H₅BN groups"}, {"frequency_cm-1": 857, "symmetry": "Ag", "relative_intensity": null, "raman_active": true, "kinetic_energy": "H 86%", "motion": "bends H₅BN groups"}, {"frequency_cm-1": 858, "symmetry": "Eu (⊥ c)", "relative_intensity": 0, "raman_active": false, "kinetic_energy": "H 48%, B 32%, N 20%"}, {"frequency_cm-1": 859, "symmetry": "Bu", "relative_intensity": null, "raman_active": false, "kinetic_energy": "H 92%", "motion": "bends H₅BN groups"}, {"frequency_cm-1": 859, "symmetry": "Eg", "relative_intensity": null, "raman_active": true, "kinetic_energy": "H 73%, B 20%", "motion": "bends H₅BN groups"}, {"frequency_cm-1": 862, "symmetry": "Bg", "relative_intensity": null, "raman_active": true, "kinetic_energy": "B 37%, H 33%, N 30%", "motion": "stretches B–N"}, {"frequency_cm-1": 864, "symmetry": "Au (∥ c)", "relative_intensity": 6, "raman_active": false, "kinetic_energy": "H 38%, N 32%, B 30%", "motion": "stretches B–N"}, {"frequency_cm-1": 867, "symmetry": "Bu", "relative_intensity": null, "raman_active": false, "kinetic_energy": "B 39%, N 39%, H 22%", "motion": "stretches B–N"}, {"frequency_cm-1": 868, "symmetry": "Ag", "relative_intensity": null, "raman_active": true, "kinetic_energy": "N 35%, H 33%, B 33%", "motion": "stretches B–N"}, {"frequency_cm-1": 870, "symmetry": "Eg", "relative_intensity": null, "raman_active": true, "kinetic_energy": "H 38%, N 34%, B 28%", "motion": "stretches B–N"}, {"frequency_cm-1": 872, "symmetry": "Bg", "relative_intensity": null, "raman_active": true, "kinetic_energy": "H 75%", "motion": "bends H₅BN groups"}, {"frequency_cm-1": 874, "symmetry": "Eu (⊥ c)", "relative_intensity": 13, "raman_active": false, "kinetic_energy": "H 59%, N 23%, B 18%", "motion": "bends H₅BN groups"}, {"frequency_cm-1": 1065, "symmetry": "Au (∥ c)", "relative_intensity": 17, "raman_active": false, "kinetic_energy": "H 72%, N 17%", "motion": "bends H₅BN groups"}, {"frequency_cm-1": 1067, "symmetry": "Eu (⊥ c)", "relative_intensity": 22, "raman_active": false, "kinetic_energy": "H 71%, N 18%", "motion": "bends H₅BN groups"}, {"frequency_cm-1": 1072, "symmetry": "Bg", "relative_intensity": null, "raman_active": true, "kinetic_energy": "H 71%, N 18%", "motion": "bends H₅BN groups"}, {"frequency_cm-1": 1072, "symmetry": "Eg", "relative_intensity": null, "raman_active": true, "kinetic_energy": "H 72%, N 17%", "motion": "bends H₅BN groups"}, {"frequency_cm-1": 1074, "symmetry": "Bu", "relative_intensity": null, "raman_active": false, "kinetic_energy": "H 73%, N 17%", "motion": "bends H₅BN groups"}, {"frequency_cm-1": 1077, "symmetry": "Ag", "relative_intensity": null, "raman_active": true, "kinetic_energy": "H 71%, N 18%", "motion": "bends H₅BN groups"}, {"frequency_cm-1": 1148, "symmetry": "Ag", "relative_intensity": null, "raman_active": true, "kinetic_energy": "H 79%", "motion": "bends H₅BN groups"}, {"frequency_cm-1": 1159, "symmetry": "Eg", "relative_intensity": null, "raman_active": true, "kinetic_energy": "H 81%", "motion": "bends H₅BN groups"}, {"frequency_cm-1": 1163, "symmetry": "Au (∥ c)", "relative_intensity": 0, "raman_active": false, "kinetic_energy": "H 81%", "motion": "bends H₅BN groups"}, {"frequency_cm-1": 1165, "symmetry": "Eu (⊥ c)", "relative_intensity": 2, "raman_active": false, "kinetic_energy": "H 82%", "motion": "bends H₅BN groups"}, {"frequency_cm-1": 1166, "symmetry": "Bu", "relative_intensity": null, "raman_active": false, "kinetic_energy": "H 82%", "motion": "bends H₅BN groups"}, {"frequency_cm-1": 1166, "symmetry": "Bg", "relative_intensity": null, "raman_active": true, "kinetic_energy": "H 82%", "motion": "bends H₅BN groups"}, {"frequency_cm-1": 1175, "symmetry": "Eu (⊥ c)", "relative_intensity": 14, "raman_active": false, "kinetic_energy": "H 90%", "motion": "bends H₅BN groups"}, {"frequency_cm-1": 1175, "symmetry": "Ag", "relative_intensity": null, "raman_active": true, "kinetic_energy": "H 93%", "motion": "bends H₅BN groups"}, {"frequency_cm-1": 1176, "symmetry": "Au (∥ c)", "relative_intensity": 1, "raman_active": false, "kinetic_energy": "H 95%", "motion": "bends H₅BN groups"}, {"frequency_cm-1": 1176, "symmetry": "Bu", "relative_intensity": null, "raman_active": false, "kinetic_energy": "H 94%", "motion": "bends H₅BN groups"}, {"frequency_cm-1": 1176, "symmetry": "Eg", "relative_intensity": null, "raman_active": true, "kinetic_energy": "H 94%", "motion": "bends H₅BN groups"}, {"frequency_cm-1": 1177, "symmetry": "Bg", "relative_intensity": null, "raman_active": true, "kinetic_energy": "H 94%", "motion": "bends H₅BN groups"}, {"frequency_cm-1": 1180, "symmetry": "Eu (⊥ c)", "relative_intensity": 12, "raman_active": false, "kinetic_energy": "H 86%", "motion": "bends H₅BN groups"}, {"frequency_cm-1": 1181, "symmetry": "Bg", "relative_intensity": null, "raman_active": true, "kinetic_energy": "H 82%, B 18%", "motion": "bends H₅BN groups"}, {"frequency_cm-1": 1184, "symmetry": "Au (∥ c)", "relative_intensity": 1, "raman_active": false, "kinetic_energy": "H 82%, B 17%", "motion": "bends H₅BN groups"}, {"frequency_cm-1": 1187, "symmetry": "Eg", "relative_intensity": null, "raman_active": true, "kinetic_energy": "H 82%, B 17%", "motion": "bends H₅BN groups"}, {"frequency_cm-1": 1190, "symmetry": "Ag", "relative_intensity": null, "raman_active": true, "kinetic_energy": "H 83%, B 17%", "motion": "bends H₅BN groups"}, {"frequency_cm-1": 1190, "symmetry": "Bu", "relative_intensity": null, "raman_active": false, "kinetic_energy": "H 82%, B 18%", "motion": "bends H₅BN groups"}, {"frequency_cm-1": 1267, "symmetry": "Ag", "relative_intensity": null, "raman_active": true, "kinetic_energy": "H 95%", "motion": "bends H₅BN groups"}, {"frequency_cm-1": 1267, "symmetry": "Eu (⊥ c)", "relative_intensity": 5, "raman_active": false, "kinetic_energy": "H 94%", "motion": "bends H₅BN groups"}, {"frequency_cm-1": 1269, "symmetry": "Eg", "relative_intensity": null, "raman_active": true, "kinetic_energy": "H 94%", "motion": "bends H₅BN groups"}, {"frequency_cm-1": 1269, "symmetry": "Au (∥ c)", "relative_intensity": 3, "raman_active": false, "kinetic_energy": "H 94%", "motion": "bends H₅BN groups"}, {"frequency_cm-1": 1269, "symmetry": "Bu", "relative_intensity": null, "raman_active": false, "kinetic_energy": "H 94%", "motion": "bends H₅BN groups"}, {"frequency_cm-1": 1270, "symmetry": "Bg", "relative_intensity": null, "raman_active": true, "kinetic_energy": "H 94%", "motion": "bends H₅BN groups"}, {"frequency_cm-1": 1600, "symmetry": "Eu (⊥ c)", "relative_intensity": 9, "raman_active": false, "kinetic_energy": "H 93%", "motion": "bends H₅BN groups"}, {"frequency_cm-1": 1609, "symmetry": "Au (∥ c)", "relative_intensity": 0, "raman_active": false, "kinetic_energy": "H 93%", "motion": "bends H₅BN groups"}, {"frequency_cm-1": 1615, "symmetry": "Bu", "relative_intensity": null, "raman_active": false, "kinetic_energy": "H 93%", "motion": "bends H₅BN groups"}, {"frequency_cm-1": 1616, "symmetry": "Eg", "relative_intensity": null, "raman_active": true, "kinetic_energy": "H 93%", "motion": "bends H₅BN groups"}, {"frequency_cm-1": 1619, "symmetry": "Ag", "relative_intensity": null, "raman_active": true, "kinetic_energy": "H 93%", "motion": "bends H₅BN groups"}, {"frequency_cm-1": 1633, "symmetry": "Bg", "relative_intensity": null, "raman_active": true, "kinetic_energy": "H 93%", "motion": "bends H₅BN groups"}, {"frequency_cm-1": 2307, "symmetry": "Eg", "relative_intensity": null, "raman_active": true, "kinetic_energy": "H 92%", "motion": "stretches B–H antisymmetrically"}, {"frequency_cm-1": 2310, "symmetry": "Eu (⊥ c)", "relative_intensity": 26, "raman_active": false, "kinetic_energy": "H 92%", "motion": "stretches B–H"}, {"frequency_cm-1": 2315, "symmetry": "Au (∥ c)", "relative_intensity": 54, "raman_active": false, "kinetic_energy": "H 92%", "motion": "stretches B–H"}, {"frequency_cm-1": 2316, "symmetry": "Ag", "relative_intensity": null, "raman_active": true, "kinetic_energy": "H 93%", "motion": "stretches B–H"}, {"frequency_cm-1": 2320, "symmetry": "Bg", "relative_intensity": null, "raman_active": true, "kinetic_energy": "H 91%", "motion": "stretches B–H antisymmetrically"}, {"frequency_cm-1": 2322, "symmetry": "Au (∥ c)", "relative_intensity": 37, "raman_active": false, "kinetic_energy": "H 94%", "motion": "stretches B–H"}, {"frequency_cm-1": 2322, "symmetry": "Eu (⊥ c)", "relative_intensity": 100, "raman_active": false, "kinetic_energy": "H 93%", "motion": "stretches B–H"}, {"frequency_cm-1": 2325, "symmetry": "Bu", "relative_intensity": null, "raman_active": false, "kinetic_energy": "H 91%", "motion": "stretches B–H antisymmetrically"}, {"frequency_cm-1": 2326, "symmetry": "Eg", "relative_intensity": null, "raman_active": true, "kinetic_energy": "H 94%", "motion": "stretches B–H"}, {"frequency_cm-1": 2327, "symmetry": "Ag", "relative_intensity": null, "raman_active": true, "kinetic_energy": "H 92%", "motion": "stretches B–H antisymmetrically"}, {"frequency_cm-1": 2327, "symmetry": "Bg", "relative_intensity": null, "raman_active": true, "kinetic_energy": "H 97%", "motion": "stretches B–H symmetrically"}, {"frequency_cm-1": 2330, "symmetry": "Bu", "relative_intensity": null, "raman_active": false, "kinetic_energy": "H 95%", "motion": "stretches B–H"}, {"frequency_cm-1": 2335, "symmetry": "Eu (⊥ c)", "relative_intensity": 17, "raman_active": false, "kinetic_energy": "H 94%", "motion": "stretches B–H"}, {"frequency_cm-1": 2345, "symmetry": "Au (∥ c)", "relative_intensity": 4, "raman_active": false, "kinetic_energy": "H 93%", "motion": "stretches B–H"}, {"frequency_cm-1": 2346, "symmetry": "Ag", "relative_intensity": null, "raman_active": true, "kinetic_energy": "H 94%", "motion": "stretches B–H"}, {"frequency_cm-1": 2348, "symmetry": "Bg", "relative_intensity": null, "raman_active": true, "kinetic_energy": "H 91%", "motion": "stretches B–H antisymmetrically"}, {"frequency_cm-1": 2350, "symmetry": "Bu", "relative_intensity": null, "raman_active": false, "kinetic_energy": "H 93%", "motion": "stretches B–H"}, {"frequency_cm-1": 2355, "symmetry": "Eg", "relative_intensity": null, "raman_active": true, "kinetic_energy": "H 93%", "motion": "stretches B–H"}, {"frequency_cm-1": 3432, "symmetry": "Eu (⊥ c)", "relative_intensity": 4, "raman_active": false, "kinetic_energy": "H 95%", "motion": "stretches N–H symmetrically"}, {"frequency_cm-1": 3432, "symmetry": "Au (∥ c)", "relative_intensity": 3, "raman_active": false, "kinetic_energy": "H 95%", "motion": "stretches N–H symmetrically"}, {"frequency_cm-1": 3433, "symmetry": "Ag", "relative_intensity": null, "raman_active": true, "kinetic_energy": "H 95%", "motion": "stretches N–H symmetrically"}, {"frequency_cm-1": 3434, "symmetry": "Bg", "relative_intensity": null, "raman_active": true, "kinetic_energy": "H 95%", "motion": "stretches N–H symmetrically"}, {"frequency_cm-1": 3434, "symmetry": "Eg", "relative_intensity": null, "raman_active": true, "kinetic_energy": "H 95%", "motion": "stretches N–H symmetrically"}, {"frequency_cm-1": 3435, "symmetry": "Bu", "relative_intensity": null, "raman_active": false, "kinetic_energy": "H 95%", "motion": "stretches N–H symmetrically"}, {"frequency_cm-1": 3496, "symmetry": "Bu", "relative_intensity": null, "raman_active": false, "kinetic_energy": "H 92%", "motion": "stretches N–H antisymmetrically"}, {"frequency_cm-1": 3496, "symmetry": "Bg", "relative_intensity": null, "raman_active": true, "kinetic_energy": "H 92%", "motion": "stretches N–H antisymmetrically"}, {"frequency_cm-1": 3496, "symmetry": "Ag", "relative_intensity": null, "raman_active": true, "kinetic_energy": "H 92%", "motion": "stretches N–H antisymmetrically"}, {"frequency_cm-1": 3496, "symmetry": "Eu (⊥ c)", "relative_intensity": 5, "raman_active": false, "kinetic_energy": "H 92%", "motion": "stretches N–H antisymmetrically"}, {"frequency_cm-1": 3497, "symmetry": "Eg", "relative_intensity": null, "raman_active": true, "kinetic_energy": "H 92%", "motion": "stretches N–H antisymmetrically"}, {"frequency_cm-1": 3498, "symmetry": "Au (∥ c)", "relative_intensity": 4, "raman_active": false, "kinetic_energy": "H 92%", "motion": "stretches N–H antisymmetrically"}]}, "ground_state": {"method": "r²SCAN", "program": "dft", "energy_above_hull_meV_per_atom": 34, "magnetic_order": "none"}, "notes_on_the_results": {"notes": ["The Born charges, as means over directions and each element's atoms, are 1.14 for K, 1.81 for Mg, 0.75 for B, −1.01 for N and −0.15 for H. A line's dipole needn't follow from the mean Born charges, since their principal values run from −1.46 to −0.67 for N and from −0.76 to 0.37 for H.", "The lowest vibration at Γ, at 21i cm⁻¹, is too near zero to tell whether the crystal would distort."]}, "run_times": {"this_property": ["r²SCAN DFPT Γ-point phonons, permittivity and Born charges with their ground state (62 atoms, 16 k-points, further k-points of its own for the field's response): 58 s on 16 vCPUs (AMD EPYC)."]}}